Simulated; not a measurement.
{"formula": "V6Mo", "space_group": "R-3", "property": "relaxed structure and formation energy", "method": {"name": "r²SCAN", "program": "dft", "known_error": "On alloys and other crystals with few anions or none in our tests, it missed measured formation enthalpies by 0.05 eV per atom and volumes by 1.5% on average. Its competing phases and elements may have used one too. Put on one zero, their energies agreed within 0.13 meV per atom in nine of ten, but about one magnetic run in fifty ended in another state."}, "notes": ["A learned potential took the relaxation's first steps, and DFT finished it. No distortion of lower symmetry was looked for, except any that an order of spins or orbitals brings, so the crystal may be unstable against one.", "The hull is built from a list of measured and predicted phases of these elements, in the same method. Most of those were relaxed by a learned potential and then loosely by DFT, which in a few left the potential's cell as it was.", "In our tests the cohesive energies of 22 transition metals missed by 0.4 eV per atom on average, and a compound carries its elements' errors in proportion.", "The states at the Fermi level are averaged over about 0.1 eV.", "The formation energy is relative to bcc V and bcc Mo."], "values": {"formation_energy_eV_per_atom": -0.042, "energy_above_hull_meV_per_atom": 16, "cohesive_energy_eV_per_atom": 4.85, "band_gap_eV": 0.0, "states_at_fermi_level_per_eV_per_atom": 1.34, "unenhanced_sommerfeld_coefficient_mJ_per_K2_per_mol_of_atoms": 3.15, "density_g_per_cm3": 7.02, "volume_Å3_per_atom": 13.57, "magnetic_order": "none", "dimensions_of_bonding": 3, "is_polar": false, "nearest_neighbours_Å": {"V–V": 2.54, "V–Mo": 2.62}, "neighbours": {"V": "12 V (7 at 2.54 to 2.64 and 5 at 2.97 to 3.00 Å) and 2 Mo at 2.62 and 3.05 Å", "Mo": "12 V (6 at 2.62 and 6 at 3.05 Å) and 2 Mo at 2.63 Å"}, "lowest_mixture_of_other_formulas": [{"formula": "V14Mo", "space_group": "P-1", "share_of_atoms": 0.771, "formation_energy_eV_per_atom": -0.04, "structure_is_from": "our own calculations"}, {"formula": "V3Mo2", "space_group": "R-3m", "share_of_atoms": 0.229, "formation_energy_eV_per_atom": -0.121, "structure_is_by_analogy": true}], "energy_above_that_mixture_meV_per_atom": 16}, "structure": {"cell": {"a": 11.189, "c": 2.629}, "sites": [["V", "18f", 0.049, 0.2414, 0.6763], ["Mo", "3a", 0, 0, 0]], "relaxed_in": "r²SCAN", "before_relaxation": {"source": "a calculated one from the Alexandria database", "space_group": "R-3", "cell": {"a": 11.27, "c": 2.638}, "sites": [["V", "18f", 0.0491, 0.2415, 0.6745], ["Mo", "3a", 0, 0, 0]]}}, "notes_on_the_results": {"notes": ["Another structure of this formula, one built by analogy with a form of V₃W₃Mo, in space group C2/m, lies 8 meV per atom below the crystal. That structure has a formation energy of −0.050 eV per atom and 13.6 Å³ per atom, and is listed with 7 atoms in its primitive cell. On its own mesh of k-points, that structure's gap is zero in r²SCAN.", "The relaxed crystal is itself among the listed phases, one from Alexandria.", "No lower state came from starting with parallel or opposed spins."]}, "run_times": {"relaxation_and_ground_state": ["The learned potential PET-OMat, first guess at the structure, which DFT may not use (7 atoms): 7 s on 4 vCPUs (AMD EPYC).", "r²SCAN single point, 8 runs (7 atoms): from 6 s (350 k-points, light settings) to 17 s (1,280 k-points) on 4 vCPUs (AMD EPYC), summing to 82 s.", "r²SCAN single point, 4 runs (spin-polarised, light settings): from 8 s (14 atoms, 175 k-points) to 29 s (14 atoms, 224 k-points) on 16 vCPUs (AMD EPYC), summing to 55 s.", "r²SCAN relaxation, 2 runs (7 atoms): 10 s (500 k-points, 8 steps) and 11 s (1,280 k-points, 6 steps) on 16 vCPUs (AMD EPYC).", "r²SCAN single point with band energies (7 atoms, 540 k-points, bands at 382 k-points): 9 s on 16 vCPUs (AMD EPYC).", "Together these used 29 vCPU-minutes."]}}